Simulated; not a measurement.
{"formula": "Y8PTe3Se3", "space_group": "R-3m", "property": "orbital make-up of the electronic states", "method": {"name": "r²SCAN+rVV10, with Löwdin's projections of the states", "program": "our DFT code", "known_error": "In our tests on 61 crystals, our DFT code and VASP agreed within 0.05 eV on a centre and 1 point on a share nine times in ten, but another choice of orbitals often changes a share by 10 to 60% of itself, and typically moves a centre by 0.1 eV, or by 0.3 for an early metal's d and 0.7 for a metal's p."}, "notes": ["Our DFT code projects the states on free atoms' orbitals, made orthogonal by Löwdin's method, and our own script averages over energy, so counts and shares are approximate.", "A shell's centre is the mean energy of the middle 80% of its filled states, over all its element's atoms, and its marks are the means around their 10% and 90% points. Its count includes its share of the bonds, so a formally empty shell has one too.", "Energies are from the Fermi level, and states are counted down to −17 eV. A shell may have gaps between its marks, so its centre is a mean and needn't be a level. Weight in a distant band can pull a mark far out, and the centre too.", "Densities of states are of both spins, and are converged to about 5%, except beside narrow peaks and in dips. Those at the Fermi level are averaged over about 0.1 eV, so beside a steep edge they take in its tail.", "The rest of the states lies in shells that aren't named, such as most elements' outer s, or in no orbital, as between the atoms. Most metals' empty p shells aren't projected on, so their neighbours' counts and shares take in part of that weight.", "The d shell of Y is wide enough to take in part of the neighbours' states, so its weight in the filled states and at the Fermi level can be too high.", "These states are calculated without spin–orbit coupling, which would split Se 4p and Te 5p."], "values": {"filled_shells": {"Y 4d": {"electrons_per_atom": 2.2, "centre_eV": -3.05, "lower_mark_eV": null, "upper_mark_eV": -0.3}, "P 3p": {"electrons_per_atom": 3.9, "centre_eV": -3.57, "lower_mark_eV": -4.6, "upper_mark_eV": -3.2}, "Te 5s": {"electrons_per_atom": 1.6, "centre_eV": -12.67, "lower_mark_eV": -12.9, "upper_mark_eV": -12.3}, "Te 5p": {"electrons_per_atom": 4.5, "centre_eV": -4.27, "lower_mark_eV": -5.6, "upper_mark_eV": -3.2}, "Se 4p": {"electrons_per_atom": 4.5, "centre_eV": -5.24, "lower_mark_eV": -6.1, "upper_mark_eV": -4.1}}, "states_at_the_fermi_level_per_eV_per_atom": 0.34, "mean_states_per_eV_per_atom_in_ranges_from_the_fermi_level": {"−1.5 to 0 eV": 0.4, "−0.3 to 0 eV": 0.42, "0 to 0.3 eV": 0.27, "0 to 1.5 eV": 0.61}, "shares_at_the_fermi_level_percent": {"Y 4d": 86, "Te 5p": 4, "Se 4p": 3, "the rest": 7}, "states_at_the_fermi_level_per_eV_per_atom_of_its_element": {"Y 4d": 0.55, "P 3p": 0.025, "Te 5s": 0.003, "Te 5p": 0.063, "Se 4p": 0.045}}, "structure": {"cell": {"a": 8.245, "c": 20.84}, "sites": [["Y", "6c", 0, 0, 0.2618], ["Y", "18h", 0.161, 0.839, 0.0721], ["P", "3a", 0, 0, 0], ["Te", "9d", 0.5, 0, 0.5], ["Se", "9e", 0.5, 0, 0]], "relaxed_in": "r²SCAN+rVV10", "starting_structure": "a calculated one from the Alexandria database"}, "ground_state": {"method": "r²SCAN+rVV10", "program": "our DFT code", "energy_above_hull_meV_per_atom": 67, "magnetic_order": "none"}, "notes_on_the_results": {"notes": ["Part of Y 4d lies far down, among the s bands, which pull its lower mark down to −9.1 eV, so that isn't given as a value.", "Within 1.5 eV of the Fermi level the density of states, per eV and atom and averaged over about 0.1 eV, is highest (0.88) at the upper end of that range. Within 1.5 eV of the Fermi level it is lowest (0.060) at the lower end of that range."]}, "run_times": {"this_property": ["Our DFT code, r²SCAN+rVV10 single point with density of states (15 atoms, 6×6×6 k-mesh, 10×10×10 k-mesh for the density of states): 74 s on 16 vCPUs (Intel Xeon)."]}}